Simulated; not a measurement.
{"formula": "Zr2CoIr3Si4", "space_group": "P-4m2", "property": "Mössbauer parameters", "of": {"nucleus": "193Ir"}, "method": {"name": "r²SCAN", "program": "dft", "known_error": "These runs use's own PAW data, which differ from the ground state's."}, "notes": ["Spin–orbit coupling is left out, which can move the gradients at and beside Ir. In our tests it moved some heavy elements' by next to nothing, and Bi's in Bi₂Se₃ by over half.", "The remaining notes are on the crystal's structure and ground state.", "r²SCAN puts the magnetic metals Cr, Fe and Co too low in energy beside many of their compounds, so one that has been made can seem unstable, most of all where that element is among its competing phases."], "structure": {"cell": {"a": 3.882, "c": 10.109}, "sites": [["Zr", "2g", 0, 0.5, 0.2286], ["Co", "1a", 0, 0, 0], ["Ir", "1b", 0.5, 0.5, 0], ["Ir", "2g", 0, 0.5, 0.637], ["Si", "1c", 0.5, 0.5, 0.5], ["Si", "1d", 0, 0, 0.5], ["Si", "2g", 0, 0.5, 0.8685]], "relaxed_in": "r²SCAN", "starting_structure": "a calculated one from the Alexandria database"}, "values": {"sites": {"Ir1": {"isomer_shift_mm_per_s": 0.63, "quadrupole_splitting_mm_per_s": -0.66, "Vzz_1e21_V_per_m2": -4.29, "asymmetry": 0, "Vzz_axis": "along c"}, "Ir2": {"isomer_shift_mm_per_s": 1.36, "quadrupole_splitting_mm_per_s": -0.86, "Vzz_1e21_V_per_m2": -5.6, "asymmetry": 0.03, "Vzz_axis": "along c (towards a neighbouring Si)"}}, "mean_isomer_shift_mm_per_s": 1.12}, "ground_state": {"method": "r²SCAN", "program": "dft", "energy_above_hull_meV_per_atom": 54, "magnetic_order": "none"}, "notes_on_the_results": {"notes": ["The parameters are for atoms at rest. Velocities are for the γ ray of 73 keV. The splitting has the sign of eQVzz, for the ground level's tabulated quadrupole moment Q of +751 mb (Stone, IAEA, INDC(NDS)-0833, 2021). A site's number counts its element's sites in the structure's order.", "By Löwdin's projections in the DFT code, Ir1's d orbitals hold 8.08 electrons, and dxy + dx²−y² − (dxz + dyz)/2 − dz² is −0.04, with z along the axis of Vzz; Ir2's d orbitals hold 8.18 electrons, and dxy + dx²−y² − (dxz + dyz)/2 − dz² is +0.04, with z along the axis of Vzz. These counts move charge from anions to cations, so they compare only between sites with like neighbours, and to about 0.03 electron. A positive imbalance makes Vzz more positive, but uneven p orbitals, which aren't counted, often outweigh it.", "The isomer shift is against Ir metal, from the density at the nucleus by a straight line that is fitted to the measured shifts of 7 sites. So few sites make the known error itself unsure, and five of them are complex ions, which we calculated in salts of our own choice."]}, "run_times": {"this_property": ["r²SCAN single point with electric field gradients (10 atoms, 2,560 k-points): 59 s on 4 vCPUs (Intel Xeon).", "r²SCAN single point with electric field gradients on a coarser k-mesh as a check (10 atoms, 1,280 k-points): 85 s on 4 vCPUs (Intel Xeon).", "r²SCAN single point (10 atoms, 588 k-points): 35 s on 4 vCPUs (AMD EPYC).", "Together these used 12 vCPU-minutes."]}}